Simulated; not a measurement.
{"formula": "SrIr5Zn7", "space_group": "Imm2", "property": "plasma frequency and Fermi velocity", "method": {"name": "r²SCAN", "program": "The DFT code and BoltzTraP2 26.3.1", "known_error": "In our tests on 28 metals, its plasma frequencies missed the measured ones by 13% in the median and were mostly too high, most of all in the magnets Fe and FeSn, at 1.7 and 2.6 times the measured."}, "notes": ["BoltzTraP2 interpolated the bands from 439 irreducible k-points. The sums over the Fermi surface are at 300 K, without spin–orbit coupling. The plasma frequency is Drude's, unscreened. All electrons are taken to have one mean free path λ, which isn't calculated. Correlations that make electrons heavier are left out."], "structure": {"cell": {"a": 5.488, "b": 8.826, "c": 8.549}, "sites": [["Sr", "2a", 0, 0, 0], ["Ir", "2b", 0, 0.5, 0.2585], ["Ir", "8e", 0.244, 0.2535, 0.7545], ["Zn", "2a", 0, 0, 0.3405], ["Zn", "2a", 0, 0, 0.6598], ["Zn", "2b", 0, 0.5, 0.7353], ["Zn", "4d", 0, 0.2805, 0.5005], ["Zn", "4d", 0, 0.3404, 0.0066]], "relaxed_in": "r²SCAN", "starting_structure": "a calculated one from the Alexandria database"}, "values": {"plasma_frequency_eV": 2.61, "rms_fermi_velocity_1e5_m_per_s": 3.01, "resistivity_times_mean_free_path_1e-16_ohm_m2": 25.3, "lowest_plasma_frequency_eV": 1.9, "highest_plasma_frequency_eV": 3.54, "resistivity_times_mean_free_path_along_best_axis_1e-16_ohm_m2": 15.9, "resistivity_times_mean_free_path_along_worst_axis_1e-16_ohm_m2": 39.4}, "ground_state": {"method": "r²SCAN", "program": "dft", "energy_above_hull_meV_per_atom": 45, "magnetic_order": "none"}, "notes_on_the_results": {"notes": ["The plasma frequency is 3.54 eV along c, 2.07 along a and 1.90 along b, with a root mean square of 2.61. On their own k-mesh, these sums have 0.46 states per eV and atom at the Fermi level.", "The resistivity times λ is 15.9 × 10⁻¹⁶ Ω m² along c, 32.8 along a and 39.4 along b, with a harmonic mean of 25.3.", "The remaining notes are on the crystal's structure and ground state.", "Spin–orbit coupling takes the ground state's density of states at the Fermi level from 0.46 to 0.57 per eV per atom."]}, "run_times": {"this_property": ["r²SCAN single point with band energies, 5 runs (13 atoms, 256 k-points): from 16 s (bands at 71 k-points) to 46 s (bands at 439 k-points) on 16 vCPUs (AMD EPYC), summing to 2.9 min.", "BoltzTraP2, band interpolation and Boltzmann transport, 3 runs (13 atoms): from 4 s (7 bands, 71 irreducible k-points) to 5 s (8 bands, 439 irreducible k-points) on 4 vCPUs (AMD EPYC), summing to 14 s.", "Together these used 48 vCPU-minutes."]}}